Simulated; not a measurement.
{"formula": "SrZnOTe", "space_group": "P2_12_12_1", "property": "Bader charges", "method": {"name": "r²SCAN, with Bader's analysis of the density", "program": "our DFT code", "known_error": "In our tests on over 100 crystals, our DFT code's and VASP's mean charges of an element differed by 0.01 e in the median, and by about 0.3 e at most, in perchlorates, where our DFT code's match a calculation with all the electrons."}, "notes": ["A Bader charge is not an oxidation state: in a salt it's usually smaller, and in an alloy it also counts how the atoms share the space.", "Our own script averages the atoms' charges, and gives any maximum of the density on a bond between two like atoms of a non-metal or metalloid to those atoms.", "The values leave out spin–orbit coupling.", "The remaining notes are on the crystal's structure and ground state.", "The gap in r²SCAN is typically 20 to 30% too narrow, by our tests.", "With spin–orbit coupling a gap in r²SCAN is usually too narrow, so it needn't be nearer the real one than the gap without."], "caution": "The crystal's structure or ground state is in some doubt; see the notes after the results.", "values": {"mean_charges_e": {"Sr": 1.54, "Zn": 0.94, "O": -1.38, "Te": -1.1}, "mean_basin_volumes_Å3": {"Sr": 19.3, "Zn": 13.6, "O": 15.9, "Te": 43.6}}, "structure": {"cell": {"a": 6.244, "b": 7.446, "c": 7.952}, "sites": [["Sr", "4a", 0.0867, -0.0051, 0.3039], ["Zn", "4a", 0.0966, 0.314, 0.5937], ["O", "4a", 0.1051, 0.7645, 0.089], ["Te", "4a", 0.0914, 0.6729, 0.6324]], "relaxed_in": "r²SCAN", "starting_structure": "a calculated one from the Open Quantum Materials Database"}, "ground_state": {"method": "r²SCAN", "program": "our DFT code", "energy_above_hull_meV_per_atom": 65, "magnetic_order": "none"}, "notes_on_the_results": {"notes": ["The remaining notes are on the crystal's structure and ground state.", "Another structure of this formula, one from OQMD in space group P6_3mc, lies 53 meV per atom below the crystal."]}, "run_times": {"this_property": ["Our DFT code, r²SCAN single point with Bader charges (16 atoms, 120 k-points): 29 s on 4 vCPUs (AMD EPYC)."]}}